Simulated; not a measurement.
{"formula": "GaN", "crystal": "GaN", "space_group": "P6_3mc", "property": "how much a point defect lowers the lattice thermal conductivity", "of": {"defect": "Mg between the atoms", "charge": 2, "unpaired_electrons": 0, "masses_amu": {"Mg": 24.3}, "1e20_per_cm3_as_percent_of_the_atoms": 0.11}, "series": ["Defects between the atoms in GaN, at a charge of +2, as scatterers of heat", "Mg between the atoms in GaN, at each charge, as a scatterer of heat", "Mg between the atoms in different crystals, at a charge of +2, as a scatterer of heat"], "method": {"programs": "VASP 6.6.1 for the forces, phono3py 4.13 for three-phonon scattering and the Boltzmann equation, FourPhonon 1.3 for four-phonon scattering, and our own scripts for the sum over the three lowest branches, isotope scattering (by Tamura's formula), relaxations, force constants and T-matrix", "steps": ["The defect's spin and starting structure were taken from a separate search of ours in VASP, among several structures. By that search's energies in r²SCAN, set against HSE06's band edges, this is its stable charge for Fermi levels from 0 to 3.1 eV above the valence-band top, in a gap of 3.21 eV.", "It was relaxed in r²SCAN in supercells of 72 and 192 sites, and from r²SCAN's structure in HSE06 and in PBEsol in 72, each at that method's own lattice constants, in a uniform background charge. Since one k-point can distort a defect in the small supercell, r²SCAN relaxed it there with 3 symmetric ones, and the force that one alone then leaves was taken out of the other two methods' relaxations. Its distances and stretching constants are given for the large supercell in r²SCAN, and for the small one in the other two.", "In each of those, force constants were calculated for the guest and its first neighbours, and for any far-moved or spin-bearing atoms and their neighbours, by moves of ±0.02 Å, with symmetry used for equivalent atoms. HSE06 and PBEsol take the change from the small supercell to the large one from r²SCAN. Further out, to about 9 Å, the change in the force constants comes from the defect's strain and the pure crystal's third-order constants.", "Each phonon's rate of scattering is the T-matrix's, which holds to all orders for one defect in an endless crystal (after Mingo and others, 2010). It's averaged over the defect's orientations, multiplied by the concentration, and added to the phonon's other rates. A rate that is given for a frequency is a weighted mean over the phonons within about 12% of it, each scaled to it as the fourth power (or within about 20% and as the square, for the pure crystal's). So near a sharp resonance it can be far from the rate at that very frequency. Mass and bonds interfere, so their separate parts don't add up to the whole. A resonance here is a frequency at which one scattering channel's phase shift rises through an odd multiple of π/2, where that channel scatters as strongly as it can. It may be sharp or very broad, and is counted only if the shift goes on by at least 0.1π before it falls back. The shifts are found with the crystal's spectrum smoothed over about 0.2% of its highest frequency, so a resonance that needs a sharper feature of that spectrum, such as a flat band's edge, isn't counted. In 200 tests on coarser grids of frequencies and wavevectors, 96% gave the same result within 3%. In the others the lowest resonance moved by up to 60%, or was found on only one grid.", "The pure crystal was relaxed in each method, at 0 K and with no thermal expansion. HSE06's was relaxed in r²SCAN with the hybrid's change in the forces and stress added, as found in a supercell of 72 atoms.", "Its harmonic force constants come from moving each atom by ±0.02 Å, in r²SCAN in a supercell of 192 atoms. HSE06's and PBEsol's are those, plus the method's own difference from r²SCAN in 72 atoms. Each supercell has one k-point, away from Γ, and a cutoff of 420 eV. The dipoles' long-range part has VASP's Born charges in PBEsol, and the electronic permittivity in r²SCAN from our DFT code. It's multiplied by 1.05 in HSE06 and 0.91 in PBEsol, as fitted to their distant force constants.", "Its third- and fourth-order constants were fitted to the forces in small, randomly shaken supercells, in r²SCAN and in PBEsol. HSE06 has no fit of its own. It takes r²SCAN's, with the third order multiplied by 0.99, the ratio of the two methods' cubic forces in one shaken supercell.", "The conductivity is the lattice's alone, with three-phonon, four-phonon and natural isotope scattering, and is a mean over directions unless one is named. Relaxation times were summed over a mesh of 10,935 wavevectors, except in the three lowest branches, which our own script summed over 6,000 distinct ones that crowd towards Γ. There the three- and four-phonon rates are interpolated, with the three-phonon ones near Γ calculated on meshes two and four times as fine. For longer waves than were calculated, both are taken to fall as the square of the frequency. What the full solution of the Boltzmann equation adds to the relaxation times' result was taken from a mesh of 2,025 wavevectors, and the tunnelling between branches was added."], "known_error": "This method missed our pass mark against measurements at 300 K. For 11 impurities that give few free carriers, r²SCAN's added thermal resistivity is typically off by a factor of 1.6, either way, where the mark was 1.5. The worst three are off by 2.5 to 3, and the conductivity itself typically by 22%. Of 21 pairs of their samples that differ clearly, 15 are in the right order. A twelfth impurity gave no result. No interstitial is in that check. It's much worse for dopants that give free carriers. For five in Si, 3C-SiC and GaN, the measured added resistivity is typically four times r²SCAN's, and can be far more, probably because the carriers' own scattering is left out. So these values aren't those of a crystal with that many free carriers. The change in the force constants is cut off beyond the nearest atoms, in every method alike. Against r²SCAN's own forces for a frozen sound wave, on ten dopants, that put the bonds' part of the scattering off by about 10% in the middle of the acoustic band, and by a typical factor of 1.5 (2.7 at worst) at the lowest frequencies tested, either way. Against published calculations of 12 defects, r²SCAN's added resistivity is within 40% for nine. For three shallow dopants it's about two to four times smaller than theirs, which we haven't explained."}, "results": {"r²SCAN": {"mean_conductivity_at_300_K_without_free_carriers_W_per_m_K": {"pure": 236, "1e17 per cm³": 236, "1e18 per cm³": 231, "1e19 per cm³": 198, "1e20 per cm³": 118, "1e21 per cm³": 53.0}, "defects_per_cm3_that_lower_it_by": {"a tenth": 5.4e+18, "half": 1e+20}, "with_1e20_defects_per_cm3": {"fall_at_300_K_percent": 50, "added_thermal_resistivity_at_300_K_m_K_per_kW": 4.2, "conductivity_at_300_K_with_part_of_the_scattering_W_per_m_K": {"the change of the bonds alone, as if the guest had no mass": 121}, "other_conductivities_W_per_m_K": {"across c, at 300 K": {"pure": 234, "with_defects": 118}, "along c, at 300 K": {"pure": 241, "with_defects": 118}, "at 200 K": {"pure": 388, "with_defects": 184}, "at 400 K": {"pure": 169, "with_defects": 89.2}, "at 600 K": {"pure": 106, "with_defects": 62.0}, "with boundaries that limit free paths to 20 nm, at 300 K": {"pure": 21.3, "with_defects": 14.2}, "with boundaries that limit free paths to 100 nm, at 300 K": {"pure": 61.5, "with_defects": 28.9}, "with boundaries that limit free paths to 1000 nm, at 300 K": {"pure": 147, "with_defects": 60.1}}, "below_which_half_of_the_heat_is_carried_by_relaxation_times_at_300_K": {"frequency_THz": {"pure": 3.5}, "free_path_nm": {"pure": 350}}, "mean_scattering_rates_of_phonons_at_300_K_per_ns": {"1 THz": {"by_the_defects": 0.046, "by_their_bonds_alone": 0.039, "in_the_pure_crystal": 1.3}, "1.5 THz": {"by_the_defects": 0.26, "by_their_bonds_alone": 0.23, "in_the_pure_crystal": 2.2}, "2 THz": {"by_the_defects": 0.99, "by_their_bonds_alone": 0.85, "in_the_pure_crystal": 3.9}, "3 THz": {"by_the_defects": 9.3, "by_their_bonds_alone": 8.0, "in_the_pure_crystal": 12}, "4 THz": {"by_the_defects": 110, "by_their_bonds_alone": 99, "in_the_pure_crystal": 30}, "6 THz": {"by_the_defects": 110, "by_their_bonds_alone": 110, "in_the_pure_crystal": 27}}}, "lowest_resonance": {"frequency_THz": 4.0}, "the_guest's_neighbours": [{"to": "3 N", "distance_Å": 2.03, "stretching_constant_eV_per_Å2": 5.7}, {"to": "3 Ga", "distance_Å": 2.35, "stretching_constant_eV_per_Å2": 8.8}, {"to": "3 N", "distance_Å": 2.39, "stretching_constant_eV_per_Å2": -0.8}, {"to": "3 Ga", "distance_Å": 2.59, "stretching_constant_eV_per_Å2": 4.9}], "principal_stiffnesses_against_moving_that_atom_alone_eV_per_Å2": {"Mg": [12.3, 18.2, 18.2]}}, "HSE06": {"mean_conductivity_at_300_K_without_free_carriers_W_per_m_K": {"pure": 234, "1e17 per cm³": 234, "1e18 per cm³": 230, "1e19 per cm³": 199, "1e20 per cm³": 121, "1e21 per cm³": 55.1}, "defects_per_cm3_that_lower_it_by": {"a tenth": 5.9e+18, "half": 1.1e+20}, "with_1e20_defects_per_cm3": {"fall_at_300_K_percent": 48, "added_thermal_resistivity_at_300_K_m_K_per_kW": 4.0, "conductivity_at_300_K_with_part_of_the_scattering_W_per_m_K": {"the change of the bonds alone, as if the guest had no mass": 123}, "other_conductivities_W_per_m_K": {"across c, at 300 K": {"pure": 235, "with_defects": 122}, "along c, at 300 K": {"pure": 234, "with_defects": 119}, "at 200 K": {"pure": 390, "with_defects": 189}, "at 400 K": {"pure": 167, "with_defects": 91.1}, "at 600 K": {"pure": 104, "with_defects": 62.9}, "with boundaries that limit free paths to 20 nm, at 300 K": {"pure": 21.5, "with_defects": 14.3}, "with boundaries that limit free paths to 100 nm, at 300 K": {"pure": 60.9, "with_defects": 28.9}, "with boundaries that limit free paths to 1000 nm, at 300 K": {"pure": 144, "with_defects": 60.2}}, "below_which_half_of_the_heat_is_carried_by_relaxation_times_at_300_K": {"frequency_THz": {"pure": 3.4}, "free_path_nm": {"pure": 370}}, "mean_scattering_rates_of_phonons_at_300_K_per_ns": {"1 THz": {"by_the_defects": 0.045, "by_their_bonds_alone": 0.038, "in_the_pure_crystal": 1.2}, "1.5 THz": {"by_the_defects": 0.26, "by_their_bonds_alone": 0.22, "in_the_pure_crystal": 2.1}, "2 THz": {"by_the_defects": 0.96, "by_their_bonds_alone": 0.83, "in_the_pure_crystal": 3.9}, "3 THz": {"by_the_defects": 9.1, "by_their_bonds_alone": 7.9, "in_the_pure_crystal": 12}, "4 THz": {"by_the_defects": 110, "by_their_bonds_alone": 100, "in_the_pure_crystal": 30}, "6 THz": {"by_the_defects": 110, "by_their_bonds_alone": 110, "in_the_pure_crystal": 29}}}, "lowest_resonance": {"frequency_THz": 4.0}, "the_guest's_neighbours": [{"to": "3 N", "distance_Å": 2.02, "stretching_constant_eV_per_Å2": 6.0}, {"to": "3 Ga", "distance_Å": 2.34, "stretching_constant_eV_per_Å2": 9.1}, {"to": "3 N", "distance_Å": 2.41, "stretching_constant_eV_per_Å2": -1.0}, {"to": "3 Ga", "distance_Å": 2.56, "stretching_constant_eV_per_Å2": 5.3}], "principal_stiffnesses_against_moving_that_atom_alone_eV_per_Å2": {"Mg": [12.6, 18.5, 18.5]}}, "PBEsol": {"mean_conductivity_at_300_K_without_free_carriers_W_per_m_K": {"pure": 221, "1e17 per cm³": 220, "1e18 per cm³": 216, "1e19 per cm³": 186, "1e20 per cm³": 112, "1e21 per cm³": 50.9}, "defects_per_cm3_that_lower_it_by": {"a tenth": 5.6e+18, "half": 1.1e+20}, "with_1e20_defects_per_cm3": {"fall_at_300_K_percent": 49, "added_thermal_resistivity_at_300_K_m_K_per_kW": 4.4, "conductivity_at_300_K_with_part_of_the_scattering_W_per_m_K": {"the change of the bonds alone, as if the guest had no mass": 114}, "other_conductivities_W_per_m_K": {"across c, at 300 K": {"pure": 220, "with_defects": 112}, "along c, at 300 K": {"pure": 223, "with_defects": 112}, "at 200 K": {"pure": 367, "with_defects": 176}, "at 400 K": {"pure": 157, "with_defects": 84.4}, "at 600 K": {"pure": 97.0, "with_defects": 58.1}, "with boundaries that limit free paths to 20 nm, at 300 K": {"pure": 20.6, "with_defects": 13.7}, "with boundaries that limit free paths to 100 nm, at 300 K": {"pure": 58.6, "with_defects": 27.6}, "with boundaries that limit free paths to 1000 nm, at 300 K": {"pure": 138, "with_defects": 57.0}}, "below_which_half_of_the_heat_is_carried_by_relaxation_times_at_300_K": {"frequency_THz": {"pure": 3.4}, "free_path_nm": {"pure": 350}}, "mean_scattering_rates_of_phonons_at_300_K_per_ns": {"1 THz": {"by_the_defects": 0.05, "by_their_bonds_alone": 0.043, "in_the_pure_crystal": 1.3}, "1.5 THz": {"by_the_defects": 0.29, "by_their_bonds_alone": 0.25, "in_the_pure_crystal": 2.4}, "2 THz": {"by_the_defects": 1.1, "by_their_bonds_alone": 0.96, "in_the_pure_crystal": 4.1}, "3 THz": {"by_the_defects": 12, "by_their_bonds_alone": 10, "in_the_pure_crystal": 13}, "4 THz": {"by_the_defects": 110, "by_their_bonds_alone": 110, "in_the_pure_crystal": 33}, "6 THz": {"by_the_defects": 110, "by_their_bonds_alone": 110, "in_the_pure_crystal": 29}}}, "lowest_resonance": {"frequency_THz": 3.8}, "the_guest's_neighbours": [{"to": "3 N", "distance_Å": 2.03, "stretching_constant_eV_per_Å2": 5.9}, {"to": "3 Ga", "distance_Å": 2.34, "stretching_constant_eV_per_Å2": 8.9}, {"to": "3 N", "distance_Å": 2.41, "stretching_constant_eV_per_Å2": -0.8}, {"to": "3 Ga", "distance_Å": 2.57, "stretching_constant_eV_per_Å2": 5.0}], "principal_stiffnesses_against_moving_that_atom_alone_eV_per_Å2": {"Mg": [12.2, 17.9, 17.9]}}}, "agreement": "At 300 K, 1e20 of these defects per cm³ lower the mean conductivity by 50% in r²SCAN, 48% in HSE06 and 49% in PBEsol. So the methods agree closely on the added resistivity, whose largest value is 1.10 times the smallest. The lowest resonance is at 4.0 THz in r²SCAN, 4.0 THz in HSE06 and 3.8 THz in PBEsol.", "structure": {"host": {"cell_in_Å": {"r²SCAN": {"a": 3.189, "c": 5.193}, "HSE06": {"a": 3.184, "c": 5.18}, "PBEsol": {"a": 3.181, "c": 5.182}}, "sites_in_r²SCAN": [["Ga", "2b", 0.3333, 0.6667, 0.0], ["N", "2b", 0.3333, 0.6667, 0.3768]], "starting_structure": "a calculated one from the Materials Project"}, "the_guest's_place_in_r²SCAN_as_fractions_of_the_cell": [0.0, 0.0, 0.192], "nearby_atoms_in_r²SCAN_in_Å_from_the_guest_with_x_along_a_and_y_in_the_plane_of_a_and_b": [["Mg", 0.0, 0.0, 0.0], ["N", -1.57, -0.91, 0.93], ["N", 1.57, -0.91, 0.93], ["N", 0.0, 1.81, 0.93], ["Ga", 1.78, -1.03, -1.13], ["Ga", 0.0, 2.06, -1.13], ["Ga", -1.78, -1.03, -1.14], ["N", 0.0, -1.79, -1.59], ["N", -1.55, 0.9, -1.59], ["N", 1.55, 0.9, -1.59], ["Ga", 1.69, 0.97, 1.7], ["Ga", 0.0, -1.95, 1.7], ["Ga", -1.69, 0.98, 1.7]]}, "notes": {"on all the methods": ["These values are for this defect alone, spread at random, with no clusters or precipitates. The higher concentrations may be far more than the crystal can dissolve.", "A charged defect comes with free carriers or with other defects that balance its charge, and their own scattering is left out, as is any heat that carriers conduct. For a shallow dopant, the free carriers can scatter more than the dopant does.", "The charge's pull on the ions is included only within the supercell. In 16 tests in r²SCAN, carrying it on to 11 Å by Coulomb's law typically raised the added resistivity by about 10% (from −4 to +21%), so it's probably a little low here, unless other charges screen that pull. The rates at the lowest frequencies typically rose by half, and at most nearly threefold, while some others fell. In 56 more tests it moved the lowest resonance by over 10% in about a tenth, and at most by a factor of two.", "Spin–orbit coupling is left out.", "In r²SCAN, the added resistivity at 1e20 per cm³ changes by 1.7% without the finest mesh of wavevectors, by relaxation times.", "The pure crystal's own force constants and scattering rates were calculated once beforehand, in 599 core-hours, which the runs below leave out.", "VASP prints its BRMIX warning once in a charged cell's first, rough run, since that starts from neutral atoms' density. That one is harmless."]}, "run_times": ["r²SCAN relaxation in VASP, 3 runs (73 to 193 atoms): 188 to 2,573 s each on 32 vCPUs (AMD EPYC, Intel Xeon).", "r²SCAN relaxation in VASP (73 atoms): 197 s on 16 vCPUs (AMD EPYC).", "r²SCAN force constants in VASP, 2 runs (73 atoms): 610 to 1,830 s each on 16 vCPUs (AMD EPYC).", "the change in the force constants, and the supercell's stability, 4 runs: 1 to 2 s each on 4 vCPUs (AMD EPYC, Intel Xeon).", "r²SCAN force constants in VASP, 5 runs (193 atoms): 2,094 to 3,994 s each on 32 vCPUs (AMD EPYC, Intel Xeon).", "the T-matrix, and the Boltzmann equation in phono3py, 3 runs: 204 to 276 s each on 16 vCPUs (AMD EPYC).", "the scattering's phase shifts, for any resonances, 3 runs: 64 to 72 s each on 16 vCPUs (Intel Xeon).", "HSE06 relaxation in VASP (73 atoms): 547 s on 32 vCPUs (AMD EPYC).", "HSE06 force constants in VASP, 5 runs (73 atoms): 1,175 to 1,643 s each on 32 vCPUs (AMD EPYC, Intel Xeon).", "PBEsol relaxation in VASP (73 atoms): 144 s on 16 vCPUs (AMD EPYC).", "PBEsol force constants in VASP (73 atoms): 1,818 s on 16 vCPUs (AMD EPYC)."]}